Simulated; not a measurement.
{"formula": "Zn4TeSe3", "space_group": "R3m", "property": "orbital make-up of the electronic states", "method": {"name": "r²SCAN+rVV10, with Löwdin's projections of the states", "program": "our DFT code", "known_error": "In our tests on 61 crystals, our DFT code and VASP agreed within 0.05 eV on a centre and 1 point on a share nine times in ten, but another choice of orbitals often changes a share by 10 to 60% of itself, and typically moves a centre by 0.1 eV, or by 0.3 for an early metal's d and 0.7 for a metal's p."}, "notes": ["Our DFT code projects the states on free atoms' orbitals, made orthogonal by Löwdin's method, and our own script averages over energy, so counts and shares are approximate.", "A shell's centre is the mean energy of the middle 80% of its filled states, over all its element's atoms, and its marks are the means around their 10% and 90% points. Its count includes its share of the bonds, so a formally empty shell has one too.", "In our tests against measurement (in arXiv:1505.05245 and arXiv:2007.11150), r²SCAN put the d states of Zn and Cd 1.6 to 3.2 eV too high.", "Energies are from the valence-band top, and states are counted down to −17 eV. A shell may have gaps between its marks, so its centre is a mean and needn't be a level. Weight in a distant band can pull a mark far out, and the centre too.", "The shares of the highest filled and the lowest empty state are means over any states that are degenerate with them. Those within 0.3 eV can differ, since a flatter band nearby can outweigh that state.", "These states are calculated without spin–orbit coupling, which would split Se 4p and Te 5p.", "The remaining notes are on the crystal's structure and ground state.", "Without spin–orbit coupling, a narrow gap in r²SCAN+rVV10 of a compound of Sb, Te, Hg or Tl can be too wide as well as too narrow.", "With spin–orbit coupling a gap in r²SCAN+rVV10 is usually too narrow, so it needn't be nearer the real one than the gap without."], "caution": "Some of these results are doubtful; see the notes after them.", "structure": {"cell": {"a": 4.069, "c": 39.845}, "sites": [["Zn", "3a", 0, 0, 0], ["Zn", "3a", 0, 0, 0.2418], ["Zn", "3a", 0, 0, 0.4942], ["Zn", "3a", 0, 0, 0.7469], ["Te", "3a", 0, 0, 0.3076], ["Se", "3a", 0, 0, 0.061], ["Se", "3a", 0, 0, 0.5556], ["Se", "3a", 0, 0, 0.8083]], "relaxed_in": "r²SCAN+rVV10", "starting_structure": "a calculated one from the Alexandria database"}, "values": {"filled_shells": {"Zn 3d": {"electrons_per_atom": 10.0, "centre_eV": -7.17, "lower_mark_eV": -7.4, "upper_mark_eV": -6.7}, "Te 5s": {"electrons_per_atom": 1.9, "centre_eV": -11.38, "lower_mark_eV": -12.0, "upper_mark_eV": -7.5}, "Te 5p": {"electrons_per_atom": 5.1, "centre_eV": -2.65, "lower_mark_eV": -5.8, "upper_mark_eV": -0.9}, "Se 4p": {"electrons_per_atom": 5.2, "centre_eV": -3.3, "lower_mark_eV": -6.2, "upper_mark_eV": -1.6}}, "shares_within_0.3_eV_of_the_valence_band_top_percent": {"Te 5p": 84, "Se 4p": 7, "Zn 3d": 4, "the rest": 4}, "shares_within_0.3_eV_of_the_conduction_band_bottom_percent": {"Se 4p": 7, "Te 5s": 3, "Te 5p": 3, "the rest": 87}, "shares_of_the_highest_filled_state_percent": {"Te 5p": 86, "Se 4p": 6, "Zn 3d": 5, "the rest": 4}, "shares_of_the_lowest_empty_state_percent": {"Te 5s": 4, "Te 5p": 1, "the rest": 94}}, "ground_state": {"method": "r²SCAN+rVV10", "program": "our DFT code", "energy_above_hull_meV_per_atom": 23, "magnetic_order": "none"}, "notes_on_the_results": {"notes": ["The rest of the states lies in shells that aren't named, such as most elements' outer s, or in no orbital, as between the atoms. At the conduction-band bottom it is so large that the named shells are a poor description. Most metals' empty p shells aren't projected on, so their neighbours' counts and shares take in part of that weight."]}, "run_times": {"this_property": ["Our DFT code, r²SCAN+rVV10 single point with density of states (8 atoms, 7×7×7 k-mesh, 16×16×16 k-mesh for the density of states): 51 s on 16 vCPUs (AMD EPYC)."]}}